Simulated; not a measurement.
{"formula": "K2CaHgBr6", "space_group": "R3", "property": "relaxed structure and formation energy", "method": {"name": "r²SCAN+rVV10", "program": "dft"}, "notes": ["A learned potential took the relaxation's first steps, and DFT finished it. No distortion of lower symmetry was looked for, except any that an order of spins or orbitals brings, so the crystal may be unstable against one.", "The values with spin–orbit coupling rest on a further run, with no atom moved. All the others leave it out.", "The hull is built from a list of measured and predicted phases of these elements, in the same method. Most of those were relaxed by a learned potential and then loosely by DFT, which in a few left the potential's cell as it was.", "A label such as K1 counts that element's sites, in the structure's order.", "The formation energy is relative to bcc K, fcc Ca, solid Hg and solid Br₂.", "Our list of phases has no other structure of this formula, so none was compared.", "The gap of a halide in r²SCAN+rVV10 is typically 25 to 35% too narrow, by our tests."], "values": {"formation_energy_eV_per_atom": -1.616, "energy_above_hull_meV_per_atom": 54, "cohesive_energy_eV_per_atom": 2.99, "band_gap_eV": 2.6, "gap_is_direct": false, "least_direct_gap_eV": 2.77, "density_g_per_cm3": 4.02, "volume_Å3_per_atom": 33.0, "magnetic_order": "none", "formation_energy_with_spin_orbit_eV_per_atom": -1.611, "band_gap_with_spin_orbit_eV": 2.54, "least_direct_gap_with_spin_orbit_eV": 2.73, "dimensions_of_bonding": 3, "is_polar": true, "nearest_neighbours_Å": {"Hg–Br": 2.78, "Ca–Br": 2.84, "K–Br": 3.22}, "neighbours": {"K1": "6 Br (3 at 3.24 and 3 at 3.42 Å)", "K2": "6 Br (3 at 3.22 and 3 at 3.49 Å)", "Ca": "6 Br (3 at 2.84 and 3 at 2.89 Å) [CaBr₆ octahedron, angles 87 to 96°]", "Hg": "6 Br (3 at 2.78 and 3 at 2.84 Å) [HgBr₆ octahedron, angles 87 to 96°]", "Br1": "1 Hg at 2.78 Å, 1 Ca at 2.89 Å and 2 K at 3.24 and 3.49 Å", "Br2": "1 Hg at 2.84 Å, 1 Ca at 2.84 Å and 2 K at 3.22 and 3.42 Å"}, "lowest_mixture_of_other_formulas": [{"formula": "KCaBr3", "space_group": "Cmcm", "share_of_atoms": 0.5, "formation_energy_eV_per_atom": -2.205, "structure_is_from": "the Materials Project"}, {"formula": "KHgBr3", "space_group": "Pnma", "share_of_atoms": 0.5, "formation_energy_eV_per_atom": -1.136, "structure_is_by_analogy": true}], "energy_above_that_mixture_meV_per_atom": 54}, "structure": {"cell": {"a": 7.791, "c": 18.831}, "sites": [["K", "3a", 0, 0, 0], ["K", "3a", 0, 0, 0.4964], ["Ca", "3a", 0, 0, 0.7247], ["Hg", "3a", 0, 0, 0.2253], ["Br", "9b", 0.0769, 0.3377, 0.3007], ["Br", "9b", 0.081, 0.735, 0.8021]], "relaxed_in": "r²SCAN+rVV10", "before_relaxation": {"source": "a calculated one from the Alexandria database", "space_group": "R3", "cell": {"a": 7.895, "c": 19.439}, "sites": [["K", "3a", 0, 0, 0], ["K", "3a", 0, 0, 0.4977], ["Ca", "3a", 0, 0, 0.7209], ["Hg", "3a", 0, 0, 0.2215], ["Br", "9b", 0.0779, 0.339, 0.2965], ["Br", "9b", 0.0807, 0.7349, 0.7975]]}}, "notes_on_the_results": {"notes": ["Through its 6 Br, Ca shares corners with 6 Hg. Through its 6 Br, Hg shares corners with 6 Ca. That count leaves out K.", "No moments survive from a start with parallel spins.", "The band gap is indirect, from the zone-boundary point k = (0.5, 0, 0.5) to Γ. The least direct gap lies at Γ. Here k is in the reciprocal axes of the conventional cell."], "on_the_method": {"known_error": "On compounds with a large volume per atom in our tests, it missed measured formation enthalpies by 0.06 eV per atom and volumes by 1.7% on average. Its competing phases and elements may have used any of our builds. Put on one zero, their energies agreed within 0.13 meV per atom in nine of ten, but about one magnetic run in fifty ended in another state."}}, "run_times": {"relaxation_and_ground_state": ["The learned potential PET-MAD, first guess at the structure, which DFT may not use (10 atoms): 15 s on 4 vCPUs (AMD EPYC).", "r²SCAN+rVV10 single point, 3 runs (10 atoms): from 10 s (3×3×3 k-mesh) to 26 s (3×3×3 k-mesh, spin-polarised) on 4 vCPUs (Intel Xeon), summing to 59 s.", "r²SCAN+rVV10 relaxation (10 atoms, 3×3×3 k-mesh, 5 steps): 27 s on 4 vCPUs (Intel Xeon).", "r²SCAN+rVV10 single point with band energies (10 atoms, 3×3×3 k-mesh, bands at 47 k-points): 8 s on 16 vCPUs (Intel Xeon).", "r²SCAN+rVV10 single point with band energies (10 atoms, 3×3×3 k-mesh, bands at 25 k-points): 21 s on 4 vCPUs (Intel Xeon).", "r²SCAN+rVV10+SOC single point with band energies (10 atoms, 3×3×3 k-mesh, bands at 9 k-points): 13 s on 16 vCPUs (Intel Xeon).", "Together these used 14 vCPU-minutes."]}}